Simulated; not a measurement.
{"formula": "NaAs", "space_group": "P2_12_12_1", "property": "relaxed structure and formation energy", "method": {"name": "r²SCAN", "program": "dft", "known_error": "On compounds other than oxides and halides in our tests, it missed measured formation enthalpies by 0.06 eV per atom and volumes by 1.6% on average. Its competing phases and elements may have used any of our builds. Put on one zero, their energies agreed within 0.13 meV per atom in nine of ten, but about one magnetic run in fifty ended in another state."}, "notes": ["A learned potential took the relaxation's first steps, and DFT finished it. No distortion of lower symmetry was looked for, except any that an order of spins or orbitals brings, so the crystal may be unstable against one.", "The hull is built from a list of measured and predicted phases of these elements, in the same method. Most of those were relaxed by a learned potential and then loosely by DFT, which in a few left the potential's cell as it was.", "A label such as Na1 counts that element's sites, in the structure's order.", "The formation energy is relative to bcc Na and black As (not its usual form)."], "values": {"formation_energy_eV_per_atom": -0.513, "energy_above_hull_meV_per_atom": 0, "cohesive_energy_eV_per_atom": 2.49, "band_gap_eV": 0.87, "gap_is_direct": false, "least_direct_gap_eV": 0.93, "density_g_per_cm3": 3.37, "volume_Å3_per_atom": 24.11, "magnetic_order": "none", "dimensions_of_bonding": 3, "is_polar": false, "nearest_neighbours_Å": {"As–As": 2.46, "Na–As": 2.95}, "neighbours": {"Na1": "6 As at 2.99 to 3.16 Å [1 more As at 3.72 Å]", "Na2": "5 As at 2.95 to 3.07 Å [2 more As at 3.64 to 3.71 Å]", "As1": "2 As at 2.46 and 2.49 Å (112° apart) and 6 Na at 2.95 to 3.11 Å", "As2": "2 As at 2.46 and 2.49 Å (110° apart) and 5 Na at 3.05 to 3.16 Å"}, "shortest_distances_of_other_pairs_Å": {"Na–Na": 3.35}, "lowest_mixture_of_other_formulas": [{"formula": "Na5As4", "space_group": "C2/m", "share_of_atoms": 0.783, "formation_energy_eV_per_atom": -0.527, "structure_is_from": "the Materials Project"}, {"formula": "Na3As7", "space_group": "P2_1/c", "share_of_atoms": 0.217, "formation_energy_eV_per_atom": -0.357, "structure_is_from": "the Materials Project"}], "energy_above_that_mixture_meV_per_atom": -23}, "measured": ["Measured: formation enthalpy -96.2 kJ/mol, or -0.499 eV/atom (single crystal, 298.15 K).", "Measured: formation enthalpy -96.2 kJ/mol (single crystal, 298.15 K)."], "structure": {"cell": {"a": 5.906, "b": 6.24, "c": 10.468}, "sites": [["Na", "4a", 0.1133, 0.1003, 0.4225], ["Na", "4a", 0.1534, 0.3386, 0.7937], ["As", "4a", 0.1153, 0.5379, 0.5392], ["As", "4a", 0.1536, 0.1699, 0.1268]], "relaxed_in": "r²SCAN", "before_relaxation": {"source": "a calculated one from the Materials Project", "space_group": "P2_12_12_1", "cell": {"a": 5.9, "b": 6.219, "c": 10.451}, "sites": [["Na", "4a", 0.1135, 0.1009, 0.4219], ["Na", "4a", 0.1526, 0.3418, 0.7951], ["As", "4a", 0.1157, 0.5374, 0.5402], ["As", "4a", 0.153, 0.1681, 0.1269]]}}, "notes_on_the_results": {"notes": ["Through its 6 As, Na1 shares edges with 8 Na, and corners with 11 Na (Na–As–Na 84 to 144°). Through its 5 As, Na2 shares edges with 6 Na, and corners with 11 Na (Na–As–Na 77 to 148°).", "Another structure of this formula, one from the Materials Project in space group P2_1/c, lies 4 meV per atom below the crystal, which counts as a tie, and its volume is about 3% smaller.", "The relaxed crystal is itself among the listed phases, one from the Materials Project, and the Materials Project or the COD lists a sample in its space group.", "No moments survive from a start with parallel spins.", "The band gap is indirect, from a point near k = (0, 0.2, 0) to Γ. At their nearest, the two edges' k-points lie 0.20 Å⁻¹ apart. The least direct gap lies at Γ. Here k is in the reciprocal axes of the conventional cell.", "At its size, the gap in r²SCAN is typically 20 to 40% too narrow, by our tests, and can be under half the real one."]}, "run_times": {"relaxation_and_ground_state": ["r²SCAN single point, 2 runs (16 atoms): 26 s (24 k-points, spin-polarised) and 34 s (100 k-points) on 4 vCPUs (AMD EPYC).", "r²SCAN relaxation (16 atoms, 48 k-points, 6 steps): 15 s on 16 vCPUs (AMD EPYC).", "r²SCAN single point with band energies (16 atoms, 72 k-points, bands at 85 k-points): 19 s on 16 vCPUs (AMD EPYC).", "r²SCAN single point with band energies, 2 runs (16 atoms, 72 k-points): 23 s (bands at 6 k-points) and 27 s (bands at 12 k-points) on 4 vCPUs (AMD EPYC).", "Together these used 16 vCPU-minutes."]}}